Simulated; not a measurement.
{"formula": "La3Zn3Si", "space_group": "Imm2", "property": "plasma frequency and Fermi velocity", "method": {"name": "r²SCAN", "program": "The DFT code and BoltzTraP2 26.3.1", "known_error": "In our tests on 28 metals, its plasma frequencies missed the measured ones by 13% in the median and were mostly too high, most of all in the magnets Fe and FeSn, at 1.7 and 2.6 times the measured."}, "notes": ["BoltzTraP2 interpolated the bands from 288 irreducible k-points. The sums over the Fermi surface are at 300 K, without spin–orbit coupling. The plasma frequency is Drude's, unscreened. All electrons are taken to have one mean free path λ, which isn't calculated. Correlations that make electrons heavier are left out.", "These are the figures of the magnetic order that is given, and can change much with that order.", "The remaining notes are on the crystal's structure and ground state.", "r²SCAN can give a metal moments that are too large, or that the real one lacks, and can choose the wrong order."], "values": {"plasma_frequency_eV": 2.13, "rms_fermi_velocity_1e5_m_per_s": 2.52, "resistivity_times_mean_free_path_1e-16_ohm_m2": 30.0, "lowest_plasma_frequency_eV": 0.87, "highest_plasma_frequency_eV": 2.71, "resistivity_times_mean_free_path_along_best_axis_1e-16_ohm_m2": 18.7, "resistivity_times_mean_free_path_along_worst_axis_1e-16_ohm_m2": 178}, "structure": {"cell": {"a": 4.351, "b": 4.191, "c": 19.744}, "sites": [["La", "2a", 0, 0, 0], ["La", "2a", 0, 0, 0.3724], ["La", "2b", 0, 0.5, 0.1764], ["Zn", "2a", 0, 0, 0.55], ["Zn", "2a", 0, 0, 0.8178], ["Zn", "2b", 0, 0.5, 0.7455], ["Si", "2b", 0, 0.5, 0.6201]], "relaxed_in": "r²SCAN", "starting_structure": "a calculated one from the Alexandria database"}, "ground_state": {"method": "r²SCAN", "program": "dft", "energy_above_hull_meV_per_atom": 59, "magnetic_order": "antiferromagnetic"}, "notes_on_the_results": {"notes": ["The plasma frequency is 2.71 eV along b, 2.35 along a and 0.87 along c, with a root mean square of 2.13. On their own k-mesh, these sums have 0.70 states per eV and atom at the Fermi level.", "The resistivity times λ is 18.7 × 10⁻¹⁶ Ω m² along b, 24.4 along a and 178 along c, with a harmonic mean of 30.0."]}, "run_times": {"this_property": ["r²SCAN single point with band energies, 5 runs (14 atoms, 256 k-points, spin-polarised): from 45 s (bands at 55 k-points) to 2.9 min (bands at 320 k-points) on 16 vCPUs (AMD EPYC), summing to 9.0 min.", "BoltzTraP2, band interpolation and Boltzmann transport, 3 runs (14 atoms, 18 bands): from 5 s (55 irreducible k-points) to 7 s (288 irreducible k-points) on 4 vCPUs (Intel Xeon), summing to 17 s.", "Together these used 2.4 vCPU-hours."]}}